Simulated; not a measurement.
{"formula": "La6Pd13Zn4", "space_group": "Im-3m", "property": "dilute substitutional solute", "of": {"solute": "Si"}, "method": {"name": "r²SCAN supercell, relaxed in a fixed cell and corrected for its strain", "program": "dft", "known_error": "In pure non-magnetic metals, plain r²SCAN missed 22 measured heats of solution by 0.13 eV on average and up to 0.5, 32 changes of volume by 0.6 Å³ and up to 3.8, with transition metals' the worst, and 18 bindings with a vacancy by 0.07 eV and up to 0.2, and all three heats at saturation were 0.3 to 0.7 eV too high; no compound was checked."}, "notes": ["One atom of Si took the place of one of Zn or Pd or La in a supercell of 69 atoms that repeats every 9.7 Å, and the atoms were relaxed in the fixed cell. Each of four unlike sites was calculated.", "An element's sites are numbered in the order in which the structure lists them."], "values": {"replaces": "Zn", "heat_of_solution_from_its_element_eV": -0.83, "chemical_potential_of_the_replaced_atom_for_that_heat_from_its_element_eV": -0.63, "heat_of_solution_at_saturation_eV": 0.39, "change_of_volume_Å3_per_solute_atom": -2.6}, "structure": {"cell": {"a": 9.713}, "sites": [["La", "12e", 0.3046, 0, 0], ["Pd", "2a", 0, 0, 0], ["Pd", "24h", 0, 0.3286, 0.3286], ["Zn", "8c", 0.25, 0.25, 0.25]], "relaxed_in": "r²SCAN", "starting_structure": "a calculated one from the Materials Project"}, "ground_state": {"method": "r²SCAN", "program": "dft", "energy_above_hull_meV_per_atom": 0, "magnetic_order": "none"}, "notes_on_the_results": {"notes": ["Its heat of solution on Zn is −0.83 eV, counted from Si (space group Fd-3m), so dissolving it gives off heat. That is for the growth of the host that favours the solute most, with a chemical potential, counted from the element at 0 K, of −0.63 eV for Zn, in equilibrium with solid La₄Pd₁₂Zn (structure by analogy) and solid La₃Pd₅ (structure by analogy). The heat would be −0.57 eV on Pd1, −0.13 eV on Pd2 and 0.88 eV on La, in the growth that favours each. So those differences needn't be site preferences. The Si prefers the site of Zn to that of Pd1 by 0.45 eV where the host is grown poorest in Zn, the site of Zn to that of Pd1 by 0.10 eV where it is poorest in Pd, and the site of Zn to that of Pd1 by 0.37 eV where it is poorest in La. At saturation the heat on Zn is 0.39 eV, with chemical potentials, counted from the elements at 0 K, of −1.20 eV for Si and −0.61 eV for Zn, in equilibrium with solid La₃Pd₅ (structure by analogy), solid La₂Pd₆Si (structure by analogy) and solid LaPd₂Si from OQMD. That heat depends on how stable solid La₃Pd₅, solid La₂Pd₆Si and solid LaPd₂Si really are, for which only a predicted structure was used. The higher the heat at saturation, the less dissolves.", "With the Si on Zn, relaxing moves the nearest atoms: 6 Pd by 0.06 Å inwards. The Si stays on the site, and as nearest neighbours has 6 Pd at 2.60 Å. By the cell's stress and the host's bulk modulus, each atom of Si would shrink the crystal by 2.6 Å³, or 13% of a mean atom's volume. This state has no moments, and no run started with one on the solute.", "On Pd1 the Si would change the volume by +4.2 Å³, and has 6 La at 2.99 Å. On Pd2 it would change the volume by −0.9 Å³, and has 4 Pd at 2.62 Å, 2 Zn at 2.64 Å and 4 La at 3.17 to 3.22 Å. On La it would change the volume by −16.1 Å³, ends 0.57 Å off the site, and has 5 Pd at 2.43 to 2.52 Å.", "No site between the atoms was calculated. Each cell was relaxed again after the Si had been pushed 0.3 Å off its place, so that no symmetry could hold it. That gained no more than 0.02 eV. A lower form may still have been missed. Zero-point motion and the entropy of vibrations are left out."]}, "run_times": {"this_property": ["Choice of a supercell: 2 s on 16 vCPUs (AMD EPYC).", "r²SCAN single point, 11 runs: from 18 s (23 atoms, 300 k-points) to 3.2 min (69 atoms, 100 k-points) on 16 vCPUs (AMD EPYC), summing to 14 min.", "r²SCAN relaxation in a fixed cell, 12 runs (69 atoms, 16 k-points): from 25 s (4 steps) to 2.8 min (6 steps) on 16 vCPUs (AMD EPYC), summing to 18 min.", "Together these used 8.7 vCPU-hours.", "Its runs, timed or not, include those on the perfect crystal, but not any shared ones behind its elements' energies and its competing phases."]}}